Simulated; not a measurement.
{"formula": "KNaMoBr6", "space_group": "P-31c", "property": "effective masses", "method": {"name": "r²SCAN+U+rVV10 without spin–orbit coupling or phonons, as the bare bands' conductivity masses, averaged over each edge's carriers at 300 K", "program": "The DFT code and BoltzTraP2 26.3.1", "known_error": "We have no test on magnets, whose masses depend strongly on the functional and the U."}, "notes": ["A carrier's mass is the harmonic mean over directions.", "The distance to the next band is the least at one k-point, among the states within 0.1 eV of the edge.", "A density-of-states mass is that of one band with both spins which would hold as many carriers.", "The moments are held in their order, which a real crystal may have lost at 300 K. Another order, even of nearly the same energy, can halve or double a heavy mass.", "These masses can depend strongly on the U, and with the same U two codes differed by a quarter in one of our tests. Real carriers in such a crystal may hop as small polarons, which are left out.", "The remaining notes are on the crystal's structure and ground state.", "r²SCAN+U+rVV10 can choose the wrong magnetic order, or give one to a crystal that really has none."], "caution": "The crystal's structure or ground state is in some doubt; see the notes after the results.", "values": {"electron_mass_mₑ": 1.7, "electron_masses_by_direction_mₑ": {"in the ab plane": 1.8, "along c": 1.6}, "electron_density_of_states_mass_mₑ": 0.91, "effective_density_of_conduction_states_at_300_K_per_cm3": 2.2e+19, "conduction_bottom_at": "Γ", "distance_to_the_next_conduction_band_of_its_spin_eV": 0.03, "distance_to_the_conduction_bottom_of_the_other_spin_eV": 1.55, "hole_mass_mₑ": 2.9, "hole_masses_by_direction_mₑ": {"in the ab plane": 3.3, "along c": 2.3}, "hole_density_of_states_mass_mₑ": 3.2, "effective_density_of_valence_states_at_300_K_per_cm3": 1.4e+20, "valence_top_at": "M", "distance_to_the_next_valence_band_of_its_spin_eV": 0.0, "distance_to_the_valence_top_of_the_other_spin_eV": 0.31}, "structure": {"cell": {"a": 7.225, "c": 13.032}, "sites": [["K", "2b", 0, 0, 0], ["Na", "2c", "1/3", "2/3", 0.25], ["Mo", "2d", "2/3", "1/3", 0.25], ["Br", "12i", 0.0378, 0.3855, 0.6359]], "relaxed_in": "r²SCAN+U+rVV10 (U = 2.7 eV on Mo)", "starting_structure": "a calculated one from the Alexandria database"}, "ground_state": {"method": "r²SCAN+U+rVV10", "program": "dft", "energy_above_hull_meV_per_atom": 76, "magnetic_order": "ferromagnetic"}, "notes_on_the_results": {"notes": ["The remaining notes are on the crystal's structure and ground state.", "The gap in r²SCAN+U+rVV10 may be too narrow, but a U on Mo or W can also open a gap in a crystal that is really a metal."]}, "run_times": {"this_property": ["r²SCAN+U+rVV10 single point with band energies, 5 runs (18 atoms, 100 k-points, spin-polarised): from 28 s (bands at 24 k-points) to 2.2 min (bands at 320 k-points) on 16 vCPUs, summing to 4.8 min.", "BoltzTraP2, band interpolation and Boltzmann transport (18 atoms, 16 bands, 154 irreducible k-points): 7 s on 4 vCPUs (AMD EPYC).", "Together these used 77 vCPU-minutes."]}}